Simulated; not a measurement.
{"formula": "CaNiPdP2", "space_group": "I-4m2", "property": "band gap", "method": {"name": "HSE06, without phonons or spin–orbit coupling", "program": "dft", "known_error": "In our tests HSE06 closed several narrow gaps, of up to 0.3 eV, and an optical one of 0.75 eV. A zero can also be false where the real crystal has a lower symmetry."}, "values": {"band_gap_eV": 0.0}, "structure": {"cell": {"a": 4.025, "c": 9.533}, "sites": [["Ca", "2a", 0, 0, 0], ["Ni", "2c", 0, 0.5, 0.25], ["Pd", "2d", 0, 0.5, 0.75], ["P", "4e", 0, 0, 0.3831]], "relaxed_in": "r²SCAN", "starting_structure": "a calculated one from the Open Quantum Materials Database"}, "ground_state": {"method": "r²SCAN", "program": "dft", "energy_above_hull_meV_per_atom": 49, "band_gap_eV": 0.0, "magnetic_order": "none"}, "run_times": {"this_property": ["HSE06 single point with band energies (5 atoms, 243 k-points, bands at 9 k-points): 16 s on 16 vCPUs (AMD EPYC)."]}}